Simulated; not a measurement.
{"formula": "RbGaSiO4", "space_group": "P31c", "property": "band gap", "method": {"name": "HSE06, without phonons or spin–orbit coupling, but for the values that name the coupling", "program": "dft", "known_error": "In our tests on crystals other than halides to which it gave 4 to 6 eV, HSE06 missed 14 measured band gaps by 0.4 eV on average, nearly always too narrow, and 28 edges of absorption by as much, either way."}, "caution": "The crystal's structure or ground state is in some doubt; see the notes after the results.", "values": {"band_gap_eV": 5.88, "gap_type": "direct", "valence_top_at": "Γ", "conduction_bottom_at": "Γ", "least_direct_gap_eV": 5.88, "band_gap_with_spin_orbit_eV": 5.87}, "structure": {"cell": {"a": 5.278, "c": 8.971}, "sites": [["Rb", "2a", 0, 0, 0], ["Ga", "2b", "1/3", "2/3", 0.1924], ["Si", "2b", "1/3", "2/3", 0.8086], ["O", "2b", "1/3", "2/3", 0.989], ["O", "6c", 0.0243, 0.3953, 0.7503]], "relaxed_in": "r²SCAN", "starting_structure": "a calculated one, made by putting other elements into a structure from the Materials Project or the Crystallography Open Database and relaxing it with the learned potential PET-OMat"}, "ground_state": {"method": "r²SCAN", "program": "dft", "energy_above_hull_meV_per_atom": 6, "band_gap_eV": 4.71, "magnetic_order": "none"}, "notes_on_the_results": {"notes": ["The gap with spin–orbit coupling is HSE06's, less the 0.01 eV that the coupling takes from the gap in r²SCAN on this structure.", "The remaining notes are on the crystal's structure and ground state.", "The crystal lies 6 meV per atom above another structure of this formula, one built by analogy with a form of RbAlSiO₄, in space group Pna2_1."]}, "run_times": {"this_property": ["HSE06 single point (14 atoms, 24 k-points): 13 s on 16 vCPUs (Intel Xeon).", "r²SCAN+SOC single point with band energies (14 atoms, 48 k-points, with a search for the band edges over many further k-points): 38 s on 16 vCPUs (Intel Xeon).", "Together these used 14 vCPU-minutes.", "Of these, the runs added for a study of the band edges with spin–orbit coupling (methods run: r²SCAN+SOC) used 10 vCPU-minutes.", "A calculation may also rest on runs that weren't added for it."]}}